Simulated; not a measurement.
{"formula": "Gd5O4(SeO3)2Br3", "space_group": "C2/m", "property": "magnetic ground state among collinear orders", "method": {"name": "r²SCAN", "program": "dft", "known_error": "On compounds whose moments are Gd's in our tests, it told rightly whether a magnet has a net moment or is an antiferromagnet in 74 of 88, and gave a net moment to 14 of the 68 antiferromagnets. Its competing phases and elements may have used one too. Put on one zero, their energies agreed within 0.13 meV per atom in nine of ten, but about one magnetic run in fifty ended in another state."}, "notes": ["The moments are spins alone, and a site's is that within a sphere whose radius is about 0.4 of its atom's shortest bond.", "A label such as Gd1 counts that element's sites, in the structure's order.", "The gap in r²SCAN is typically 20 to 30% too narrow, by our tests."], "caution": "Some of these results are doubtful; see the notes after them.", "values": {"magnetic_order": "antiferromagnetic", "kind_of_order_is_decided_in_this_method": false, "net_moment_μB_per_formula_unit": 0.0, "site_moments_μB": {"Gd1": [6.87, -6.87], "Gd2": [6.85, -6.85], "Gd3": [6.84, -6.84]}, "list_of_orders": [{"order": "the ground state's order (spins opposed in all of the Gd2–Gd2 pairs at 3.57 Å, all of the Gd2–Gd3 pairs at 3.62 Å and all of the Gd3–Gd3 pairs at 6.15 Å)", "energy_meV_per_magnetic_atom": -3.0}, {"order": "spins opposed in all of the Gd2–Gd2 pairs at 3.57 Å, all of the Gd2–Gd3 pairs at 3.62 Å and none of the Gd3–Gd3 pairs at 6.15 Å", "energy_meV_per_magnetic_atom": -2.9}, {"order": "spins opposed in half of the Gd2–Gd2 pairs at 3.57 Å, all of the Gd2–Gd3 pairs at 3.62 Å and all of the Gd3–Gd3 pairs at 6.15 Å", "energy_meV_per_magnetic_atom": -2.8}, {"order": "parallel spins", "energy_meV_per_magnetic_atom": 0}]}, "structure": {"cell": {"a": 12.444, "b": 5.506, "c": 10.126, "beta": 91.77}, "sites": [["Gd", "2a", 0, 0, 0], ["Gd", "4i", 0.2912, 0, 0.1014], ["Gd", "4i", 0.3925, 0, 0.7696], ["Se", "4i", 0.0835, 0, 0.6958], ["Br", "2d", 0, 0.5, 0.5], ["Br", "4i", 0.1796, 0, 0.3623], ["O", "4i", 0.2136, 0, 0.7403], ["O", "8j", 0.0466, 0.2363, 0.7998], ["O", "8j", 0.1463, 0.2533, 0.0579]], "relaxed_in": "r²SCAN", "starting_structure": "a calculated one from the Open Quantum Materials Database"}, "ground_state": {"method": "r²SCAN", "program": "dft", "energy_above_hull_meV_per_atom": 0}, "notes_on_the_results": {"notes": ["By their coarse meshes of k-points, the list's energies can be several meV off.", "The magnetic order is undecided, since the lowest states are too close to rank with confidence. One of them has a net moment of 7.0 μB per formula unit, and the values are for another. Spins are opposed in all of the Gd2–Gd2 pairs at 3.57 Å and in all of the Gd2–Gd3 pairs at 3.62 Å. The pairs that Br bridges at over 140° are Gd–Br–Gd at 6.15 Å (180°), all opposed.", "This is the lowest state found from 30 collinear starts. The list's distances and energies, per Gd, are from rougher runs with fewer k-points, on the structure relaxed from parallel spins. With the full k-points, and relaxed only where that promised a gain, this state lies 3.0 meV per Gd below parallel spins. Relaxing this order promised next to no gain, so its structure is the one to which the parallel start relaxed. In the rougher runs, an opposed order at −2.0 meV per Gd has a gap in r²SCAN that is 0.17 eV wider than parallel spins'. The list leaves out further states, from −2.7 up."]}}